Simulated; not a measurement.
{"formula": "TlCd2SbO6", "space_group": "R3", "property": "effective masses", "method": {"name": "r²SCAN without spin–orbit coupling or phonons, as the bare bands' conductivity masses, averaged over each edge's carriers at 300 K", "program": "The DFT code and BoltzTraP2 26.3.1"}, "notes": ["A carrier's mass is the harmonic mean over directions.", "The distance to the next band is the least at one k-point, among the states within 0.1 eV of the edge.", "Coordinates of k are in the reciprocal axes of the conventional cell.", "The remaining notes are on the crystal's structure and ground state.", "The gap of an oxide of Zn, Cd, In or tetravalent Sn in r²SCAN is often half the real one."], "caution": "Some of these results are doubtful; see the notes after them.", "structure": {"cell": {"a": 5.622, "c": 14.373}, "sites": [["Tl", "3a", 0, 0, 0], ["Cd", "3a", 0, 0, 0.2248], ["Cd", "3a", 0, 0, 0.7318], ["Sb", "3a", 0, 0, 0.5091], ["O", "9b", 0.02, 0.7328, 0.5988], ["O", "9b", 0.0528, 0.341, 0.1067]], "relaxed_in": "r²SCAN", "starting_structure": "a calculated one from the Alexandria database"}, "values": {"electron_mass_mₑ": 0.17, "electron_density_of_states_mass_mₑ": 0.16, "effective_density_of_conduction_states_at_300_K_per_cm3": 1.6e+18, "conduction_bottom_at": "Γ", "distance_to_the_next_conduction_band_eV": 4.47, "hole_mass_mₑ": 3.2, "hole_masses_by_direction_mₑ": {"in the ab plane": 2.6, "along c": 6.0}, "hole_density_of_states_mass_mₑ": 5.1, "effective_density_of_valence_states_at_300_K_per_cm3": 2.9e+20, "valence_top_at": "near k = (0, 0, 0.6)", "distance_to_the_next_valence_band_eV": 0.0}, "ground_state": {"method": "r²SCAN", "program": "dft", "energy_above_hull_meV_per_atom": 17, "magnetic_order": "none"}, "notes_on_the_results": {"notes": ["The gap of these bands, 0.59 eV, is well under HSE06's with spin–orbit coupling, 1.47, so a light band's mass is probably too light."], "on_the_method": {"known_error": "We have no test on bands as narrow as its holes', whose masses depend strongly on the functional, and whose real carriers often hop as small polarons."}}, "run_times": {"this_property": ["r²SCAN single point with band energies (10 atoms, 6×6×6 k-mesh, bands at 74 k-points): 26 s on 4 vCPUs (Intel Xeon).", "r²SCAN single point with band energies, 4 runs (10 atoms, 6×6×6 k-mesh): from 7 s (bands at 260 k-points) to 15 s (bands at 279 k-points) on 16 vCPUs, summing to 44 s.", "BoltzTraP2, band interpolation and Boltzmann transport (10 atoms, 4 bands, 585 irreducible k-points): 6 s on 4 vCPUs (AMD EPYC).", "Together these used 14 vCPU-minutes."]}}